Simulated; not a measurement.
{"formula": "Ba2MnTaO6", "space_group": "C2/c", "property": "magnetic ordering temperature, exchange couplings and magnons", "method": {"name": "r²SCAN+U (U = 1.7 eV on Mn) fit to collinear orders' energies, with a classical Monte Carlo", "program": "The DFT code and UppASD 6.0.2", "known_error": "On oxides and fluorides with a U it was mostly too low, and came within a quarter of the measured ordering temperature for 7 of 9 in our first test but only 1 of 11 in a second, where it gave 0.1 to 2 times the measured one, and it was far too high for a ferromagnetic iodide."}, "notes": ["The couplings are from the energies of collinear orders, with the relaxed crystal held. 14 runs were made, in cells of up to 40 atoms. The k-meshes have 16 to 32 points.", "The magnons are from linear spin-wave theory without anisotropy.", "The Curie–Weiss temperature is much rougher than an ordering temperature, and can have the wrong sign where couplings compete.", "A coupling's neighbours are the number of such pairs that an atom of its first site has, on average.", "With the same couplings, quantum spins S would have mean-field and Curie–Weiss temperatures (S + 1)/S times as large as these classical ones.", "With a U the couplings and magnons may still be too strong. Classical spins order too low, which can hide that in the temperature.", "The values leave out spin–orbit coupling.", "The remaining notes are on the crystal's structure and ground state.", "In our tests on oxides, the gap in r²SCAN with a U missed measured ones by 0.5 eV on average, and was about as often too wide as too narrow.", "r²SCAN+U can choose the wrong magnetic order, or give one to a crystal that really has none."], "structure": {"cell": {"a": 9.826, "b": 5.825, "c": 9.851, "beta": 107.7}, "sites": [["Ba", "8f", 0.1249, 0.2402, 0.6254], ["Mn", "4c", 0.25, 0.25, 0], ["Ta", "4e", 0, 0.2641, 0.25], ["O", "8f", 0.1187, 0.0352, 0.3702], ["O", "8f", 0.1259, 0.4798, 0.8723], ["O", "8f", 0.1262, 0.2676, 0.1236]], "relaxed_in": "r²SCAN+U (U = 1.7 eV on Mn)", "starting_structure": "a calculated one from the Alexandria database"}, "values": {"neel_temperature_K": 43, "mean_field_temperature_K": 85, "curie_weiss_temperature_K": 28, "model_keeps_the_order": true, "magnon_bandwidth_meV": 21, "fastest_magnon_speed_km_per_s": 7.1, "slowest_magnon_speed_km_per_s": 0.97, "mean_spins_with_what_they_induce_μB": {"Mn": 4.0}, "chief_couplings": [{"pair": "Mn–Mn", "distance_Å": 5.72, "neighbours": 2, "spins": "opposed", "J_meV": -1.4}, {"pair": "Mn–Mn", "distance_Å": 5.72, "neighbours": 4, "spins": "opposed", "J_meV": -0.9}, {"pair": "Mn–Mn", "distance_Å": 5.72, "neighbours": 2, "spins": "opposed", "J_meV": -0.6}, {"pair": "Mn–Mn", "distance_Å": 5.8, "neighbours": 2, "spins": "parallel", "J_meV": -0.5}, {"pair": "Mn–Mn", "distance_Å": 5.82, "neighbours": 2, "spins": "parallel", "J_meV": -0.6}, {"pair": "Mn–Mn", "distance_Å": 7.94, "neighbours": 2, "spins": "parallel", "J_meV": 8.4}]}, "ground_state": {"method": "r²SCAN+U", "program": "dft", "energy_above_hull_meV_per_atom": 4, "magnetic_order": "antiferromagnetic"}, "notes_on_the_results": {"notes": ["They are fitted to E = −Σ J e·e over pairs of unit vectors, so a positive J favours parallel spins. There are 6 couplings, out to 7.9 Å, which take in those of longer bonds. The fit misses the energies by 0.11 meV per spin, where those energies span 20 meV per spin.", "All of one atom's couplings add up to: Mn +22.0 meV. In such a sum each counts as positive where it favours this order. In the model, parallel spins lie 7.4 meV per spin above this order, with the structure held.", "In the model this order is stable against every small turn, so no spiral, canting or other order lies lower."]}, "run_times": {"this_property": ["r²SCAN+U single point, 13 runs (spin-polarised): from 13 s to 22 s (both of those: 40 atoms, 16 k-points) on 16 vCPUs (AMD EPYC), summing to 4.0 min.", "r²SCAN+U single point (20 atoms, 32 k-points, spin-polarised): 24 s on 4 vCPUs (AMD EPYC).", "UppASD, classical Heisenberg Monte Carlo temperature scan with the model's ground state and spin waves (4 spins and 28 couplings per cell, supercells of some thousands of spins): 25 s on 16 vCPUs (AMD EPYC).", "Together these used 73 vCPU-minutes."]}}